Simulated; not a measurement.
{"formula": "Ca6Si2Sb", "space_group": "Immm", "property": "orbital make-up of the electronic states", "method": {"name": "r²SCAN, with Löwdin's projections of the states", "program": "our DFT code", "known_error": "In our tests on 61 crystals, our DFT code and VASP agreed within 0.05 eV on a centre and 1 point on a share nine times in ten, but another choice of orbitals often changes a share by 10 to 60% of itself, and typically moves a centre by 0.1 eV, or by 0.3 for an early metal's d and 0.7 for a metal's p."}, "notes": ["Our DFT code projects the states on free atoms' orbitals, made orthogonal by Löwdin's method, and our own script averages over energy, so counts and shares are approximate.", "A shell's centre is the mean energy of the middle 80% of its filled states, over all its element's atoms, and its marks are the means around their 10% and 90% points. Its count includes its share of the bonds, so a formally empty shell has one too.", "Energies are from the Fermi level, and states are counted down to −17 eV. A shell may have gaps between its marks, so its centre is a mean and needn't be a level. Weight in a distant band can pull a mark far out, and the centre too.", "Densities of states are of both spins, and are converged to about 5%, except beside narrow peaks and in dips. Those at the Fermi level are averaged over about 0.1 eV, so beside a steep edge they take in its tail.", "The rest of the states lies in shells that aren't named, such as most elements' outer s, or in no orbital, as between the atoms. Most metals' empty p shells aren't projected on, so their neighbours' counts and shares take in part of that weight.", "The empty d shell of Ca is projected on for the shares, and not for the counts.", "The d shell of Ca is wide enough to take in part of the neighbours' states, so its weight at the Fermi level can be too high.", "These states are calculated without spin–orbit coupling, which would split Sb 5p."], "structure": {"cell": {"a": 9.655, "b": 10.211, "c": 10.737}, "sites": [["Ca", "8l", 0, 0.2822, 0.2331], ["Ca", "8m", 0.2032, 0, 0.1787], ["Ca", "8n", 0.2736, 0.3125, 0], ["Si", "4g", 0, 0.1208, 0], ["Si", "4i", 0, 0, 0.3895], ["Sb", "2b", 0, 0.5, 0.5], ["Sb", "2d", 0.5, 0, 0.5]], "relaxed_in": "r²SCAN", "starting_structure": "a calculated one from the Alexandria database"}, "values": {"filled_shells": {"Si 3p": {"electrons_per_atom": 4.0, "centre_eV": -1.91, "lower_mark_eV": -4.1, "upper_mark_eV": -0.5}, "Sb 5s": {"electrons_per_atom": 1.8, "centre_eV": -9.31, "lower_mark_eV": -9.4, "upper_mark_eV": -7.5}, "Sb 5p": {"electrons_per_atom": 4.9, "centre_eV": -2.46, "lower_mark_eV": -3.4, "upper_mark_eV": -1.2}}, "states_at_the_fermi_level_per_eV_per_atom": 0.34, "mean_states_per_eV_per_atom_in_ranges_from_the_fermi_level": {"−1.5 to 0 eV": 0.55, "−0.3 to 0 eV": 0.61, "0 to 0.3 eV": 0.37, "0 to 1.5 eV": 0.53}, "shares_at_the_fermi_level_percent": {"Ca 3d": 60, "Si 3p": 14, "Sb 5p": 1, "the rest": 25}, "states_at_the_fermi_level_per_eV_per_atom_of_its_element": {"Ca 3d": 0.31, "Si 3p": 0.22, "Sb 5s": 0.001, "Sb 5p": 0.025}}, "ground_state": {"method": "r²SCAN", "program": "our DFT code", "energy_above_hull_meV_per_atom": 89, "magnetic_order": "none"}, "notes_on_the_results": {"notes": ["Within 1.5 eV of the Fermi level the density of states, per eV and atom and averaged over about 0.1 eV, is highest (1.00) at the upper end of that range. Within 1.5 eV of the Fermi level it is lowest (0.039) at +0.35 eV."]}, "run_times": {"this_property": ["Our DFT code, r²SCAN single point with density of states, 2 runs (18 atoms, 5×5×5 k-mesh, 10×10×10 k-mesh for the density of states): 75 to 78 s each on 16 vCPUs (AMD EPYC).", "Of these, the runs added for the analysis of the shells (methods run: r²SCAN) used 20 vCPU-minutes.", "Of these, the runs added for the analysis of the Fermi level (methods run: r²SCAN) used 21 vCPU-minutes.", "A calculation may also rest on runs that weren't added for it."]}}